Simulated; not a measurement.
{"material": "amorphous B₀.₈Hf₀.₂O₁.₃₇N₀.₁₅ on monolayer WSe₂", "family": "amorphous insulators on monolayer channels", "design": {"channel": "WSe2", "host": "B", "guest": "Hf", "share": 0.2, "nitrogen": 0.1}, "what": "one periodic stack of amorphous B₀.₈Hf₀.₂O₁.₃₇N₀.₁₅ and monolayer WSe₂, with two interfaces", "formula": "Hf12W12B48H8N10O85Se24", "method": "A stack is periodic, with one perfect trigonal prismatic sheet of 12 formula units between the two faces of a film of the insulator. The film was melted and quenched alone by the learned potential PET-MAD, with every mass set to 25 u, and four hydrogens on each face, which extra anions balance (two H₂O in an oxide). Restraints kept it within 21 Å, the anions apart, and each hydrogen on an anion near its face. That potential, with D3's dispersion, laid the sheet on the film and set the stack's height. Then r²SCAN+rVV10 relaxed its atoms for up to about eight steps at Γ, and r²SCAN at one other k-point lined up the sheet and the film's middle by the potentials at their atoms. The insulator's edges are medians over 6 cells of the glass alone, which PET-MAD quenched and r²SCAN relaxed. They are from PBE0 with 1/ε∞ of exact exchange, in one snapshot of PET-MAD's zero-point and 300 K vibrations. The sheet is cut from the 2H crystal, as r²SCAN+rVV10 relaxes that. Its edges are the free sheet's in HSE06, each moved as spin–orbit coupling moves r²SCAN's. The code is our DFT code, but for the crystal, the spin–orbit shifts and the glass's ε∞, which are VASP's.", "check_against_measurements": {"summary": "This method failed its check, against 20 barriers for holes by photoemission on MoS₂ and WS₂ of one or more layers. A change of insulator was 1.31 eV off (root mean square), where 0.5 was allowed and predicting no change gives 1.28. The values were 1.0 eV off, and the worst, one each of TiO₂ and ZnO, 2.5 eV. Three changes of channel on silica were 0.95 eV off, against 0.57. Six conduction edges by internal photoemission were from 0.4 eV too low to 1.4 eV too high. These figures are from before hydrogen was tethered to the anions in the melt. The channel's gap, which the barrier for electrons subtracts, is unchecked, as are the density, the permittivity and the bonds.", "properties": {}}, "caveats": ["The barriers rest on the dipoles of the film's faces, which the potential and the assumed amount of hydrogen set, and the standard errors leave that out. The potential feels no long-range field, and nothing keeps a film unpolarised. So a stack's barriers are for the film's middle, between faces whose own can differ by 2 eV. An insulator that is grown on a sheet may meet it quite differently, and its screening of the sheet's gap isn't included.", "A stack has a gap if r²SCAN gives it over 0.3 eV at its one k-point. The others are averaged in, and the mean is unsound if they are the majority.", "By our own rule, a cell is partly crystallised if its cations' strongest Bragg peak is over half a perfect crystal's. Glassy ones have 0.15 to 0.4 of it, and some lie between.", "The hybrid's gaps of these glasses can miss those of real films by about 2 eV either way. Silica's is 9.9 eV against a measured 8.9 (Afanas'ev and Stesmans, 2000).", "The quick quench leaves defects in some films, such as molecules of water, or silicon with under four anions."], "this_stack": {"electron_barrier_ev": 2.28, "hole_barrier_ev": 3.951, "r2scan_gap_at_one_k_point_ev": 2.301}, "mean_of_all_stacks": {"electron_barrier_ev": 2.152, "hole_barrier_ev": 4.079, "percent_with_a_gap": 100.0}, "partly_crystallised": false, "strongest_bragg_peak_of_the_cations": 0.117, "closest_pair_across_without_hydrogen": {"atoms": "Se–O", "angstrom": 3.11}, "hydrogens_on_no_anion": 0, "oxygens_with_two_or_more_hydrogens": 0, "quench_ps": 14.4, "structure_from_learned_potential": {"lattice_angstrom": [[11.424, 0.0, 0.0], [-5.712, 9.894, 0.0], [0.0, 0.0, 27.637]], "sites_fractional": [["W", 0.1697, 0.6702, 0.0579], ["Se", 0.8361, 0.3372, 0.9969], ["Se", 0.8356, 0.3357, 0.1174], ["W", 0.3353, 0.0029, 0.0571], ["Se", 0.0033, 0.6711, 0.9989], ["Se", 0.0023, 0.6698, 0.1184], ["W", 0.1695, 0.17, 0.0572], ["Se", 0.8367, 0.8363, 0.9975], ["Se", 0.8351, 0.8364, 0.1179], ["W", 0.3348, 0.5022, 0.057], ["Se", 0.0023, 0.1699, 0.9971], ["Se", 0.0029, 0.1702, 0.1173], ["W", 0.5018, 0.8367, 0.0572], ["Se", 0.1686, 0.5038, 0.9971], ["Se", 0.1692, 0.5025, 0.1176], ["W", 0.502, 0.3362, 0.0569], ["Se", 0.1686, 0.0025, 0.9971], ["Se", 0.1701, 0.0044, 0.1179], ["W", 0.6696, 0.6697, 0.0574], ["Se", 0.3358, 0.3362, 0.9966], ["Se", 0.3361, 0.3367, 0.1174], ["W", 0.8362, 0.003, 0.0574], ["Se", 0.5028, 0.6698, 0.9972], ["Se", 0.501, 0.6693, 0.1166], ["W", 0.6695, 0.1699, 0.057], ["Se", 0.3354, 0.8361, 0.9969], ["Se", 0.3362, 0.8372, 0.1176], ["W", 0.836, 0.503, 0.0578], ["Se", 0.5028, 0.1695, 0.9967], ["Se", 0.5024, 0.1697, 0.1167], ["W", 0.003, 0.8375, 0.0582], ["Se", 0.67, 0.5031, 0.9972], ["Se", 0.6683, 0.5024, 0.1174], ["W", 0.0025, 0.3367, 0.0572], ["Se", 0.6694, 0.0023, 0.9975], ["Se", 0.6691, 0.0031, 0.1173], ["O", 0.8683, 0.0944, 0.7705], ["N", 0.1503, 0.6617, 0.4675], ["B", 0.6879, 0.5826, 0.5573], ["O", 0.6476, 0.8909, 0.6082], ["O", 0.2158, 0.2992, 0.8651], ["O", 0.9395, 0.3689, 0.3511], ["B", 0.0128, 0.5017, 0.574], ["B", 0.2009, 0.7737, 0.5032], ["B", 0.555, 0.1288, 0.7761], ["O", 0.6609, 0.2013, 0.2203], ["B", 0.1311, 0.0298, 0.7109], ["B", 0.9299, 0.3848, 0.7978], ["O", 0.7966, 0.2134, 0.4256], ["O", 0.4943, 0.159, 0.6368], ["N", 0.9703, 0.5258, 0.5277], ["B", 0.835, 0.9551, 0.3709], ["B", 0.3453, 0.4105, 0.2706], ["N", 0.5936, 0.0764, 0.7356], ["O", 0.7383, 0.8118, 0.8639], ["O", 0.1906, 0.2726, 0.7766], ["B", 0.2531, 0.6766, 0.5795], ["B", 0.0383, 0.4714, 0.3685], ["B", 0.6371, 0.2355, 0.5167], ["O", 0.6374, 0.4809, 0.3421], ["N", 0.3215, 0.7997, 0.3954], ["O", 0.2534, 0.766, 0.5461], ["N", 0.7302, 0.8483, 0.7773], ["O", 0.1792, 0.9966, 0.2994], ["O", 0.4034, 0.2903, 0.4416], ["N", 0.8348, 0.5672, 0.2576], ["O", 0.6456, 0.689, 0.219], ["O", 0.9558, 0.0164, 0.8582], ["O", 0.5843, 0.5436, 0.588], ["O", 0.3223, 0.7681, 0.8476], ["O", 0.9346, 0.8029, 0.8779], ["Hf", 0.0591, 0.953, 0.5174], ["O", 0.34, 0.5269, 0.261], ["B", 0.7536, 0.1018, 0.5114], ["O", 0.2115, 0.0416, 0.7498], ["N", 0.4963, 0.8866, 0.6724], ["O", 0.5077, 0.413, 0.8493], ["B", 0.6752, 0.107, 0.8447], ["B", 0.8248, 0.469, 0.5271], ["B", 0.3284, 0.6712, 0.8317], ["B", 0.2667, 0.2099, 0.4258], ["B", 0.7661, 0.2362, 0.25], ["O", 0.6097, 0.6644, 0.693], ["O", 0.7698, 0.1497, 0.2838], ["O", 0.253, 0.0814, 0.551], ["O", 0.7393, 0.5678, 0.873], ["B", 0.6932, 0.7608, 0.8178], ["Hf", 0.3584, 0.408, 0.8079], ["O", 0.955, 0.6148, 0.894], ["O", 0.2266, 0.2245, 0.3822], ["O", 0.6314, 0.4, 0.6361], ["B", 0.2015, 0.6905, 0.4198], ["N", 0.0715, 0.7564, 0.2735], ["O", 0.6868, 0.0012, 0.8266], ["B", 0.792, 0.7029, 0.4826], ["B", 0.5277, 0.107, 0.2305], ["O", 0.4917, 0.9737, 0.2272], ["O", 0.447, 0.4564, 0.7391], ["O", 0.3102, 0.8964, 0.2808], ["Hf", 0.81, 0.8364, 0.7084], ["O", 0.1444, 0.5507, 0.5867], ["B", 0.7581, 0.9799, 0.7915], ["Hf", 0.038, 0.1916, 0.8204], ["O", 0.4473, 0.1588, 0.2431], ["B", 0.3275, 0.035, 0.7502], ["O", 0.6458, 0.1222, 0.5219], ["Hf", 0.3587, 0.0981, 0.4859], ["B", 0.9891, 0.7315, 0.6973], ["O", 0.7401, 0.9726, 0.6843], ["O", 0.6418, 0.3216, 0.3925], ["O", 0.9071, 0.4225, 0.6043], ["O", 0.9326, 0.5003, 0.8099], ["O", 0.8779, 0.3677, 0.2438], ["B", 0.9294, 0.7065, 0.2744], ["O", 0.7295, 0.975, 0.5126], ["O", 0.7654, 0.5256, 0.5535], ["Hf", 0.7794, 0.8878, 0.5645], ["O", 0.7337, 0.8415, 0.3926], ["O", 0.9972, 0.8151, 0.5688], ["B", 0.6247, 0.5322, 0.8466], ["B", 0.8854, 0.2852, 0.4613], ["B", 0.5374, 0.4277, 0.6157], ["O", 0.7941, 0.0424, 0.3467], ["O", 0.8804, 0.2154, 0.5022], ["B", 0.8717, 0.664, 0.8802], ["B", 0.4286, 0.9434, 0.4008], ["B", 0.8546, 0.1039, 0.3025], ["O", 0.1881, 0.0643, 0.6653], ["O", 0.61, 0.7107, 0.3246], ["O", 0.2461, 0.2923, 0.2853], ["O", 0.7192, 0.6962, 0.5278], ["O", 0.9981, 0.9835, 0.7166], ["B", 0.3511, 0.6452, 0.2752], ["B", 0.5306, 0.5619, 0.7168], ["O", 0.0081, 0.7465, 0.6474], ["O", 0.9657, 0.9961, 0.3691], ["O", 0.6207, 0.6221, 0.813], ["B", 0.3736, 0.781, 0.6509], ["B", 0.8645, 0.3222, 0.6374], ["O", 0.8675, 0.7725, 0.2906], ["O", 0.5515, 0.6133, 0.4025], ["O", 0.3376, 0.5691, 0.8161], ["B", 0.038, 0.5318, 0.4823], ["O", 0.6301, 0.1762, 0.8178], ["O", 0.8482, 0.8209, 0.6279], ["O", 0.977, 0.3216, 0.8288], ["O", 0.7343, 0.5842, 0.4576], ["B", 0.8531, 0.4652, 0.2515], ["B", 0.6291, 0.7239, 0.3734], ["O", 0.8801, 0.3318, 0.7533], ["O", 0.3653, 0.7397, 0.2412], ["Hf", 0.6735, 0.6238, 0.2794], ["B", 0.4813, 0.9672, 0.7107], ["B", 0.8784, 0.8828, 0.8669], ["Hf", 0.1196, 0.1208, 0.3239], ["O", 0.728, 0.2633, 0.6547], ["O", 0.5338, 0.0094, 0.3687], ["B", 0.2843, 0.6954, 0.3587], ["O", 0.2515, 0.7344, 0.6738], ["O", 0.702, 0.1402, 0.8924], ["B", 0.6554, 0.3704, 0.3454], ["O", 0.8706, 0.7028, 0.7176], ["O", 0.4349, 0.1306, 0.7762], ["B", 0.1841, 0.8852, 0.2858], ["O", 0.1931, 0.1052, 0.4584], ["O", 0.9046, 0.8183, 0.4747], ["Hf", 0.5803, 0.4618, 0.4168], ["O", 0.7475, 0.3545, 0.5009], ["B", 0.6275, 0.9162, 0.654], ["O", 0.9658, 0.0292, 0.5523], ["O", 0.6814, 0.3018, 0.312], ["O", 0.2025, 0.89, 0.4914], ["O", 0.9681, 0.1219, 0.2846], ["O", 0.4756, 0.4274, 0.2603], ["O", 0.3514, 0.679, 0.3226], ["O", 0.4025, 0.345, 0.6194], ["O", 0.9269, 0.2629, 0.6574], ["O", 0.3673, 0.7232, 0.6068], ["Hf", 0.7087, 0.1797, 0.3634], ["O", 0.5179, 0.2302, 0.5244], ["N", 0.3432, 0.9345, 0.7234], ["Hf", 0.3237, 0.1491, 0.6166], ["O", 0.988, 0.4201, 0.4526], ["O", 0.4247, 0.0202, 0.4381], ["N", 0.1501, 0.593, 0.3786], ["B", 0.2296, 0.8094, 0.7074], ["O", 0.1015, 0.7633, 0.7244], ["Hf", 0.8006, 0.1695, 0.7146], ["B", 0.9508, 0.794, 0.6153], ["B", 0.6147, 0.2733, 0.6428], ["B", 0.3856, 0.8672, 0.2503], ["H", 0.0993, 0.6906, 0.2613], ["H", 0.4718, 0.3401, 0.2595], ["H", 0.3604, 0.0939, 0.2565], ["H", 0.5758, 0.6674, 0.1955], ["H", 0.2329, 0.3041, 0.8993], ["H", 0.9555, 0.5259, 0.8434], ["H", 0.7302, 0.0833, 0.9081], ["H", 0.0473, 0.6874, 0.8968]]}, "structure_after_r2scan": {"lattice_angstrom": [[11.424, 0.0, 0.0], [-5.712, 9.894, 0.0], [0.0, 0.0, 27.637]], "sites_fractional": [["W", 0.1234, 0.6865, 0.0583], ["Se", 0.7902, 0.3542, 0.997], ["Se", 0.7901, 0.3532, 0.118], ["W", 0.2896, 0.0199, 0.0581], ["Se", 0.9563, 0.688, 0.9989], ["Se", 0.9564, 0.6864, 0.119], ["W", 0.1232, 0.1863, 0.0582], ["Se", 0.7909, 0.8529, 0.9977], ["Se", 0.7899, 0.854, 0.1188], ["W", 0.2892, 0.52, 0.0581], ["Se", 0.957, 0.1868, 0.9974], ["Se", 0.9562, 0.1868, 0.1183], ["W", 0.4562, 0.8535, 0.058], ["Se", 0.1235, 0.521, 0.9972], ["Se", 0.1227, 0.5195, 0.1187], ["W", 0.4572, 0.3534, 0.0579], ["Se", 0.123, 0.0197, 0.9977], ["Se", 0.1242, 0.021, 0.1191], ["W", 0.624, 0.6864, 0.0581], ["Se", 0.2899, 0.3534, 0.998], ["Se", 0.2904, 0.3535, 0.1185], ["W", 0.7901, 0.0197, 0.0578], ["Se", 0.4569, 0.6866, 0.9977], ["Se", 0.4564, 0.6868, 0.1181], ["W", 0.6239, 0.1868, 0.0576], ["Se", 0.2892, 0.8531, 0.9976], ["Se", 0.2897, 0.8534, 0.1187], ["W", 0.7894, 0.5197, 0.0581], ["Se", 0.4565, 0.1862, 0.9973], ["Se", 0.4575, 0.1867, 0.1182], ["W", 0.9571, 0.8546, 0.0588], ["Se", 0.6236, 0.52, 0.9974], ["Se", 0.623, 0.5192, 0.1185], ["W", 0.9569, 0.354, 0.0577], ["Se", 0.6225, 0.0191, 0.9975], ["Se", 0.624, 0.0199, 0.1179], ["O", 0.8916, 0.0938, 0.7728], ["N", 0.1638, 0.6599, 0.4671], ["B", 0.7037, 0.577, 0.5583], ["O", 0.6693, 0.8945, 0.6086], ["O", 0.2238, 0.307, 0.8735], ["O", 0.9439, 0.3721, 0.3501], ["B", 0.0301, 0.4969, 0.5736], ["B", 0.2138, 0.7717, 0.5028], ["B", 0.5732, 0.1234, 0.7772], ["O", 0.651, 0.188, 0.2211], ["B", 0.15, 0.0239, 0.7109], ["B", 0.9474, 0.3862, 0.7971], ["O", 0.8025, 0.2139, 0.4241], ["O", 0.5098, 0.1492, 0.6328], ["N", 0.9864, 0.521, 0.5276], ["B", 0.8357, 0.9543, 0.37], ["B", 0.344, 0.3987, 0.2691], ["N", 0.6121, 0.0747, 0.7356], ["O", 0.7605, 0.8084, 0.8654], ["O", 0.2149, 0.2661, 0.7857], ["B", 0.2695, 0.6763, 0.5789], ["B", 0.0433, 0.4728, 0.3684], ["B", 0.6514, 0.2333, 0.514], ["O", 0.6429, 0.4845, 0.3415], ["N", 0.331, 0.7999, 0.3939], ["O", 0.2654, 0.7649, 0.5462], ["N", 0.7618, 0.8466, 0.7787], ["O", 0.1702, 0.9793, 0.2963], ["O", 0.4079, 0.2865, 0.4386], ["N", 0.8195, 0.561, 0.249], ["O", 0.6193, 0.6891, 0.2213], ["O", 0.9731, 0.0166, 0.8635], ["O", 0.6038, 0.5376, 0.5908], ["O", 0.2608, 0.7158, 0.8652], ["O", 0.9584, 0.8043, 0.8828], ["Hf", 0.0713, 0.9501, 0.5161], ["O", 0.3337, 0.5126, 0.2626], ["B", 0.7664, 0.0978, 0.5095], ["O", 0.2296, 0.0379, 0.75], ["N", 0.5147, 0.8849, 0.6722], ["O", 0.5303, 0.4214, 0.8557], ["B", 0.6978, 0.1001, 0.8443], ["B", 0.841, 0.4644, 0.5268], ["B", 0.3073, 0.6469, 0.8495], ["B", 0.2712, 0.2016, 0.4229], ["B", 0.7615, 0.2321, 0.2485], ["O", 0.6245, 0.6602, 0.6968], ["O", 0.7746, 0.1527, 0.2833], ["O", 0.2667, 0.0803, 0.5493], ["O", 0.7663, 0.5677, 0.8785], ["B", 0.7245, 0.7576, 0.8187], ["Hf", 0.3729, 0.4122, 0.8191], ["O", 0.9873, 0.6168, 0.8929], ["O", 0.2289, 0.2113, 0.379], ["O", 0.6521, 0.3892, 0.6356], ["B", 0.2124, 0.6907, 0.419], ["N", 0.0611, 0.7488, 0.2608], ["O", 0.7006, 0.9905, 0.8248], ["B", 0.7997, 0.6979, 0.4828], ["B", 0.5192, 0.093, 0.2326], ["O", 0.4825, 0.9599, 0.2272], ["O", 0.4483, 0.4769, 0.7492], ["O", 0.2968, 0.874, 0.2794], ["Hf", 0.8282, 0.8303, 0.7085], ["O", 0.1623, 0.5493, 0.5866], ["B", 0.7826, 0.9755, 0.7926], ["Hf", 0.0554, 0.1921, 0.8256], ["O", 0.4416, 0.1453, 0.2482], ["B", 0.3456, 0.0312, 0.7509], ["O", 0.6581, 0.1187, 0.5195], ["Hf", 0.3697, 0.0984, 0.4843], ["B", 0.0062, 0.7268, 0.6948], ["O", 0.7565, 0.9657, 0.6863], ["O", 0.6504, 0.3253, 0.3912], ["O", 0.9239, 0.4105, 0.6027], ["O", 0.947, 0.5008, 0.808], ["O", 0.8685, 0.3635, 0.2392], ["B", 0.9194, 0.7009, 0.264], ["O", 0.7445, 0.9718, 0.5125], ["O", 0.7816, 0.5211, 0.5527], ["Hf", 0.7938, 0.8832, 0.5643], ["O", 0.7333, 0.8432, 0.3927], ["O", 0.0085, 0.8094, 0.5665], ["B", 0.6541, 0.5343, 0.8508], ["B", 0.8939, 0.2843, 0.4595], ["B", 0.5582, 0.42, 0.6175], ["O", 0.7981, 0.0446, 0.3463], ["O", 0.8923, 0.2115, 0.4991], ["B", 0.9008, 0.6649, 0.8837], ["B", 0.4369, 0.9439, 0.3988], ["B", 0.8569, 0.1035, 0.3015], ["O", 0.2095, 0.0568, 0.6654], ["O", 0.6122, 0.7078, 0.3254], ["O", 0.2463, 0.2769, 0.2817], ["O", 0.7293, 0.6885, 0.5286], ["O", 0.0167, 0.9783, 0.7147], ["B", 0.3484, 0.6339, 0.2744], ["B", 0.5395, 0.571, 0.7244], ["O", 0.0237, 0.7403, 0.6446], ["O", 0.9649, 0.9896, 0.367], ["O", 0.6609, 0.62, 0.8131], ["B", 0.3934, 0.7829, 0.6488], ["B", 0.8824, 0.3113, 0.6364], ["O", 0.8629, 0.7698, 0.2825], ["O", 0.5557, 0.6127, 0.4036], ["O", 0.3589, 0.5768, 0.833], ["B", 0.0517, 0.5296, 0.4815], ["O", 0.6471, 0.1676, 0.8195], ["O", 0.862, 0.8137, 0.6265], ["O", 0.0008, 0.3283, 0.8277], ["O", 0.7406, 0.581, 0.4567], ["B", 0.8384, 0.4584, 0.2444], ["B", 0.6316, 0.7231, 0.3739], ["O", 0.8929, 0.3265, 0.7536], ["O", 0.3585, 0.7241, 0.2395], ["Hf", 0.667, 0.6226, 0.2763], ["B", 0.4997, 0.9651, 0.7108], ["B", 0.8999, 0.8814, 0.8711], ["Hf", 0.1185, 0.1091, 0.3208], ["O", 0.7432, 0.2463, 0.6514], ["O", 0.5385, 0.0134, 0.3655], ["B", 0.2904, 0.6952, 0.3571], ["O", 0.2693, 0.7394, 0.6699], ["O", 0.74, 0.1367, 0.8909], ["B", 0.6615, 0.3745, 0.344], ["O", 0.887, 0.6956, 0.7151], ["O", 0.4519, 0.1237, 0.7781], ["B", 0.1727, 0.8687, 0.2796], ["O", 0.1999, 0.1002, 0.4567], ["O", 0.9114, 0.8148, 0.4749], ["Hf", 0.5852, 0.4613, 0.4159], ["O", 0.7641, 0.3522, 0.4992], ["B", 0.6465, 0.9148, 0.655], ["O", 0.9804, 0.0252, 0.5526], ["O", 0.6856, 0.3055, 0.3103], ["O", 0.2149, 0.8877, 0.4903], ["O", 0.9684, 0.1174, 0.2831], ["O", 0.4761, 0.4195, 0.2598], ["O", 0.3559, 0.6748, 0.3214], ["O", 0.4232, 0.3377, 0.6218], ["O", 0.9472, 0.2574, 0.6586], ["O", 0.3873, 0.7245, 0.6048], ["Hf", 0.715, 0.1836, 0.362], ["O", 0.533, 0.2309, 0.521], ["N", 0.3616, 0.9321, 0.7234], ["Hf", 0.3395, 0.1425, 0.6156], ["O", 0.9987, 0.419, 0.4507], ["O", 0.4357, 0.0199, 0.4369], ["N", 0.1565, 0.5949, 0.3775], ["B", 0.248, 0.8105, 0.7053], ["O", 0.1195, 0.7635, 0.722], ["Hf", 0.8199, 0.1637, 0.7162], ["B", 0.9642, 0.7874, 0.6135], ["B", 0.6326, 0.2606, 0.6403], ["B", 0.3763, 0.8505, 0.2489], ["H", 0.0868, 0.6837, 0.2462], ["H", 0.4747, 0.3331, 0.2593], ["H", 0.3535, 0.081, 0.261], ["H", 0.5554, 0.6855, 0.1979], ["H", 0.2286, 0.3253, 0.9079], ["H", 0.9801, 0.5337, 0.8404], ["H", 0.7664, 0.0756, 0.9044], ["H", 0.0831, 0.6835, 0.8911]]}, "definitions": "The barrier for holes is the channel's valence edge less the insulator's, and that for electrons is the insulator's conduction edge less the channel's. By our own rule, the glass's valence edge passes over one filled level for every 20 anions, which in oxides usually puts it 0.2 to 0.7 eV under the highest, and with nitrogen can put it further. Its conduction edge passes over up to as many empty levels that are spread over fewer than ten atoms.", "run_times": ["r²SCAN and HSE06 on the channel in our DFT code, 2 runs (3 to 12 atoms): 24 to 45 s each on 16 vCPUs (AMD EPYC, Intel Xeon).", "melt, quench and vibrations of the glass with PET-MAD, 6 runs (126 atoms): 2,631 to 3,437 s each on 4 vCPUs (AMD EPYC).", "r²SCAN relaxation of the glass in our DFT code, 6 runs (126 atoms): 269 to 983 s each on 16 vCPUs (AMD EPYC, Intel Xeon).", "levels of the glass in our DFT code, once with HSE06 and twice with dielectric-dependent PBE0, 6 runs (126 atoms): 377 to 813 s each on 16 vCPUs (AMD EPYC, Intel Xeon).", "melt and quench of the film with PET-MAD, 16 runs (163 atoms): 1,675 to 3,183 s each on 4 vCPUs (AMD EPYC, Intel Xeon).", "relaxation of the sheet on the film with PET-MAD and D3, 16 runs (199 atoms): 659 to 969 s each on 4 vCPUs (AMD EPYC).", "r²SCAN+rVV10 relaxation of the stack in our DFT code, 15 runs (199 atoms): 101 to 188 s each on 16 vCPUs (AMD EPYC).", "r²SCAN+rVV10 relaxation of the stack in our DFT code, with no result as it stopped with an error, 2 runs: 272 to 285 s each on 16 vCPUs (AMD EPYC)."]}